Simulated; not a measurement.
{"formula": "TlCrBr3", "space_group": "Pm-3m", "property": "orbital make-up of the electronic states", "method": {"name": "r²SCAN+U+rVV10 (U = 1 eV on Cr), with Löwdin's projections of the states", "program": "our DFT code", "known_error": "In our tests on eleven compounds of Cr to Ni, VASP's U, which acts on other orbitals than our DFT code's, gave the d states 1 to 9 points more of the valence edge, in one made the lowest empty state another band's, and moved the d states' centre up by up to 0.4 eV and the anion's p down by up to 0.6 in the five where those were compared, while another choice of orbitals often changes a share by 10 to 60% of itself."}, "notes": ["Our DFT code projects the states on free atoms' orbitals, made orthogonal by Löwdin's method, and our own script averages over energy, so counts and shares are approximate.", "A shell's centre is the mean energy of the middle 80% of its filled states, over all its element's atoms, and its marks are the means around their 10% and 90% points. Its count includes its share of the bonds, so a formally empty shell has one too.", "Energies are from the Fermi level, and states are counted down to −17 eV. A shell may have gaps between its marks, so its centre is a mean and needn't be a level. Weight in a distant band can pull a mark far out, and the centre too.", "The U lowers the filled states of the shell that it acts on and raises the empty ones, so these figures depend on its size.", "Densities of states are of both spins, and are converged to about 5%, except beside narrow peaks and in dips. Those at the Fermi level are averaged over about 0.1 eV, so beside a steep edge they take in its tail.", "The rest of the states lies in shells that aren't named, such as most elements' outer s, or in no orbital, as between the atoms. Most metals' empty p shells aren't projected on, so their neighbours' counts and shares take in part of that weight.", "These states are calculated without spin–orbit coupling, which would split Br 4p and Tl 6p.", "The remaining notes are on the crystal's structure and ground state.", "r²SCAN+U+rVV10 can choose the wrong magnetic order, or give one to a crystal that really has none."], "caution": "The crystal's structure or ground state is in some doubt; see the notes after the results.", "structure": {"cell": {"a": 5.2}, "sites": [["Tl", "1a", 0, 0, 0], ["Cr", "1b", 0.5, 0.5, 0.5], ["Br", "3c", 0, 0.5, 0.5]], "relaxed_in": "r²SCAN+U+rVV10 (U = 1 eV on Cr)", "starting_structure": "a calculated one from the Alexandria database"}, "values": {"filled_shells": {"Tl 6s": {"electrons_per_atom": 2.0, "centre_eV": -5.28, "lower_mark_eV": -6.2, "upper_mark_eV": -2.9}, "Tl 6p": {"electrons_per_atom": 0.7, "centre_eV": null, "lower_mark_eV": null, "upper_mark_eV": -2.2}, "Cr 3d": {"electrons_per_atom": 4.7, "centre_eV": -2.38, "lower_mark_eV": -4.8, "upper_mark_eV": -0.7}, "Br 4p": {"electrons_per_atom": 5.4, "centre_eV": -3.56, "lower_mark_eV": -5.5, "upper_mark_eV": -2.1}}, "states_at_the_fermi_level_per_eV_per_atom": 0.16, "mean_states_per_eV_per_atom_in_ranges_from_the_fermi_level": {"−1.5 to 0 eV": 0.22, "−0.3 to 0 eV": 0.16, "0 to 0.3 eV": 0.15, "0 to 1.5 eV": 0.12}, "shares_at_the_fermi_level_percent": {"Cr 3d": 67, "Br 4p": 23, "the rest": 10}, "states_at_the_fermi_level_per_eV_per_atom_of_its_element": {"Tl 6s": 0.0, "Tl 6p": 0.004, "Cr 3d": 0.53, "Br 4p": 0.059}}, "ground_state": {"method": "r²SCAN+U+rVV10", "program": "our DFT code", "energy_above_hull_meV_per_atom": 36, "magnetic_order": "ferromagnetic"}, "notes_on_the_results": {"notes": ["Part of Tl 6p lies far down, among the s bands, which pull its lower mark down to −15.9 eV, and can pull its centre too, which comes out at −5.64 eV, so neither is given as a value.", "Within 1.5 eV of the Fermi level the density of states, per eV and atom and averaged over about 0.1 eV, is highest (1.27) at the lower end of that range. Unaveraged, it is under 0.002, as in a gap or a very light band, from about −1.25 to −1.05 eV.", "The remaining notes are on the crystal's structure and ground state.", "The Cr ions lie on a symmetry axis and, by a rough count from the net moment, may have their d level partly filled, and no run started from a Jahn–Teller distortion that alternates from ion to ion. So r²SCAN+U+rVV10 could have missed a gap that needs such a distortion, or an order of the orbitals or charges.", "The electrons with a U may settle in several states, and this is the lowest that a search found in this cell.", "The crystal comes out as a metal with its U, which suits insulators: a U favours moments, and an order of charges or orbitals that would open a gap can be missed."]}, "run_times": {"this_property": ["Our DFT code, r²SCAN+U+rVV10 single point with density of states (5 atoms, 7×7×7 k-mesh, 13×13×13 k-mesh for the density of states, spin-polarised): 6 s on 16 vCPUs (AMD EPYC)."]}}